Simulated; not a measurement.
{"formula": "Ca2CoF6", "space_group": "P2_1/c", "property": "lattice thermal conductivity", "of": {"temperature_K": 600}, "method": {"name": "the phonons' Boltzmann equation with three-phonon, four-phonon and isotope scattering but none by spins, and wave-like tunnelling between branches, on forces from r²SCAN+U", "program": "The DFT code, phono3py 4.13 and FourPhonon 1.3, with our own scripts for the force constants", "known_error": "In our tests near 300 K, some in PBEsol, crystals that were too anharmonic for this method or had imaginary modes came out at 0.3 to 4 times the measured value."}, "notes": ["The crystal is taken as perfectly ordered, and any mixing of its elements on one kind of site, as in a solid solution, would usually lower the conductivity, and greatly if their masses differ widely.", "The forces are those of the ferromagnetic state that was calculated, at 0 K. Heat that the spins carry is left out, and so is their scattering of phonons. That scattering would lower the lattice's part, above all where the spins are disordered. In our test at 300 K, MnF₂, MnO and MnTe, and NiO and Fe₂O₃ with a U, came out at 0.7 to 1.4 times their measured conductivities, but Cr₂O₃ at 3.4 times.", "An element's sites are numbered in the order in which the structure lists them.", "Wavevectors q are in the reciprocal axes of the conventional cell.", "The remaining notes are on the crystal's structure and ground state.", "In our tests on five chlorides and bromides, the gap in r²SCAN with a U was up to 1.5 eV too narrow. We have tested no fluoride, whose gap may be several eV too narrow.", "r²SCAN+U can choose the wrong magnetic order, or give one to a crystal that really has none."], "caution": "Some of these results are doubtful; see the notes after them.", "structure": {"cell": {"a": 5.475, "b": 5.779, "c": 8.929, "beta": 118.87}, "sites": [["Ca", "4e", 0.3101, 0.0899, 0.7668], ["Co", "2a", 0, 0, 0], ["F", "4e", 0.0595, 0.085, 0.231], ["F", "4e", 0.2628, 0.7192, 0.0972], ["F", "4e", 0.3577, 0.1741, 0.056]], "relaxed_in": "r²SCAN+U (U = 2.3 eV on Co)", "starting_structure": "a calculated one from the Alexandria database"}, "values": {"conductivity_W_per_m_K": null}, "ground_state": {"method": "r²SCAN+U", "program": "dft", "energy_above_hull_meV_per_atom": 81, "magnetic_order": "ferromagnetic", "kind_of_order_is_decided_in_this_method": false}, "notes_on_the_results": {"notes": ["The conductivity isn't settled, since in displacements as large as thermal motion's at 600 K the cubic forces are 33.4% of the harmonic ones, and we trust force constants of the lattice at rest only up to 30%. The fitted force constants give no imaginary phonon.", "Its phonons' widths are on average 9.1% of their frequencies, where we trust this perturbation theory only up to 8%. The solution itself came to 1.50 W/(m K), as a mean over directions. That and the figures below may be far off, and count as no values. In our tests, crystals that were too anharmonic mostly came out at 0.4 to 0.9 times their measured conductivities, but CuI at 4 times. The force constants were fitted to the forces in 78 randomly displaced supercells, with Born charges found by perturbation theory with PBEsol+U, on the crystal as relaxed in that, with a U of 3.32 eV on Co.", "By direction, the solution came to 1.62 W/(m K) along a, 1.66 along b and 1.21 along c, and its principal values are 1.19, 1.65 and 1.66. The lowest lies 12° from c.", "The heat capacity is 2.90 MJ/(m³ K). In displacements as large as classical thermal motion's, the cubic forces are 33% of the harmonic ones. The strongest bonds set that figure, which says little of a loosely held atom. Over all the modes, most of which carry little heat, the phonons' widths are on average 9.1% of their frequencies. Four-phonon collisions make 17% of the scattering of those that carry the heat.", "Half of the heat is carried by phonons below 53 cm⁻¹, and nine tenths below 260, in a spectrum that reaches 502. Half is carried by free paths of over 4.7 nm, in modes that hold 0.91% of the heat capacity. Half is carried by phonons that are faster than 2.5 km/s, and half by those that live longer than 1.7 ps. These medians follow whichever modes still carry the heat, so more scattering can raise them.", "By frequency, in steps of 50 cm⁻¹ from zero, the shares of the heat are 44, 28, 8, 5, 3, 3, 2 and 2%, with 3% above 400. By branch, counted from the lowest at each wavevector, the first 6 carry 22, 25, 21, 3, 2 and 1%, and the other 48 together 26%.", "These are the 8 modes with the largest shares of the heat on this mesh of 405 wavevectors, each with its number of equivalent wavevectors, its frequency, speed and lifetime, and their joint share: branch 3 at q = (0, 1/9, 0), ×2, 33 cm⁻¹, 5.1 km/s, 9.4 ps, 3.9%; branch 3 at q = (1/9, 0, 0), ×2, 31 cm⁻¹, 4.3 km/s, 6.5 ps, 2.3%; branch 2 at q = (1/9, 1/9, −1/5), ×4, 29 cm⁻¹, 3.0 km/s, 7.6 ps, 2.2%; branch 3 at q = (1/9, 1/9, 0), ×4, 52 cm⁻¹, 4.9 km/s, 3.0 ps, 2.2%; branch 2 at q = (0, 1/9, 0), ×2, 22 cm⁻¹, 3.3 km/s, 12 ps, 2.0%; branch 2 at q = (1/9, 0, 0), ×2, 27 cm⁻¹, 3.4 km/s, 9.2 ps, 2.0%; branch 1 at q = (1/9, 0, 0), ×2, 21 cm⁻¹, 2.9 km/s, 12 ps, 1.9%; branch 2 at q = (1/9, 1/9, 0), ×4, 29 cm⁻¹, 2.8 km/s, 7.3 ps, 1.8%. The modes nearest Γ also stand for the longer waves that the mesh misses, so their shares, and those of the lowest frequencies, depend on the mesh. The four-phonon rates are sampled at random, so the lifetime and share of a mode that is scattered mostly that way can be far off.", "It would be 12% higher without four-phonon scattering, the same with one isotope of each element, and the same by relaxation times, which treat every collision as resisting the flow. Tunnelling between modes gives 46% of it, or 0.69 W/(m K), which is left out of the shares of the heat above. Our own correction for the longest sound waves, which phono3py's mesh samples poorly, gives 7% of the conductivity. In grains of 100 nm, whose walls scatter every phonon, it is 1.42 W/(m K), or 95% as much. That includes 0.69 W/(m K) of tunnelling, which was calculated again with the walls' scattering added to the modes' widths. Of the heat in those grains, tunnelling aside, half is carried below 60 cm⁻¹ and nine tenths below 277, and the lowest three branches carry 64%. With tunnelling, the conductivity within such a grain is 1.53 W/(m K) along a, 1.56 along b and 1.16 along c. Tunnelling isn't calculated again for the mean values without four-phonon scattering and with one isotope of each element, but is held at 0.69 W/(m K).", "By the fitted force constants, the lowest optical mode at Γ is 96 cm⁻¹, with 44% of its kinetic energy on F (17% on F3 and 16% on F2), 30% on Co and 26% on Ca; and the lowest mode of the waves that double the cell, at q = (0, 0, 1/2), is 51 cm⁻¹, with 49% of its kinetic energy on F (19% on F1 and 19% on F2), 28% on Ca and 23% on Co. A mode can be low because its atoms are heavy, so these shares needn't show which atom is held most loosely.", "At 600 K its phonons are strongly damped. Heat then also shifts their frequencies, which is left out, and can change the value by a third or more.", "A separate calculation of its harmonic spectrum, by frozen waves, found no imaginary mode at its own wavevectors.", "The remaining notes are on the crystal's structure and ground state.", "The magnetic order is undecided, since the lowest states are too close to rank with confidence."]}, "run_times": {"this_property": ["Drawing of randomly displaced supercells: 2 s on 4 vCPUs (AMD EPYC).", "r²SCAN+U single point, 82 runs (spin-polarised): from 14 s (90 atoms, 2 k-points) to 3.9 min (90 atoms, 6 k-points) on 16 vCPUs, summing to 84 min.", "PBEsol+U single point, 4 runs (18 atoms, spin-polarised): from 13 s (24 k-points, light settings) to 23 s (36 k-points) on 4 vCPUs (Intel Xeon), summing to 72 s.", "PBEsol+U single point (18 atoms, 168 k-points, spin-polarised): 27 s on 16 vCPUs (Intel Xeon).", "PBEsol+U search for the lowest filling of the orbitals, 2 runs (18 atoms, 12 k-points, spin-polarised, light settings): 19 s to 1.9 min each on 4 vCPUs (Intel Xeon).", "PBEsol+U relaxation (18 atoms, 36 k-points, spin-polarised, 6 steps): 17 s on 16 vCPUs (Intel Xeon).", "PBEsol+U single point with band energies, 2 runs (18 atoms, 168 k-points, spin-polarised): 26 s (bands at 17 k-points) and 35 s (bands at 92 k-points) on 16 vCPUs (Intel Xeon).", "PBEsol+U DFPT permittivity and Born charges with their ground state (18 atoms, 36 k-points, further k-points of its own for the field's response, spin-polarised): 50 s on 16 vCPUs (AMD EPYC).", "phono3py and FourPhonon, phonon Boltzmann transport with three-phonon scattering and randomly sampled four-phonon processes, after a fit of force constants to given forces (18 atoms, 405 three-phonon q-points): 5.3 min on 16 vCPUs (AMD EPYC).", "Together these used 25 vCPU-hours."]}}